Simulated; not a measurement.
{"formula": "LiZnPO4", "space_group": "R3", "property": "effective masses", "method": {"name": "r²SCAN without spin–orbit coupling or phonons, as the bare bands' conductivity masses, averaged over each edge's carriers at 300 K", "program": "The DFT code and BoltzTraP2 26.3.1", "known_error": "We have no test on bands as narrow as its holes', whose masses depend strongly on the functional, and whose real carriers often hop as small polarons, while in our tests the electrons' masses of 12 semiconductors were 8% off HSE06's."}, "notes": ["A carrier's mass is the harmonic mean over directions.", "The distance to the next band is the least at one k-point, among the states within 0.1 eV of the edge.", "A density-of-states mass gives the effective density of states at 300 K, and can lie under the conductivity mass where a band isn't parabolic.", "The remaining notes are on the crystal's structure and ground state.", "The gap in r²SCAN is typically 20 to 30% too narrow, by our tests."], "structure": {"cell": {"a": 13.653, "c": 9.088}, "sites": [["Li", "9b", 0.0131, 0.2062, 0], ["Li", "9b", 0.1412, 0.6874, 0.1639], ["Zn", "9b", 0.0194, 0.2131, 0.3324], ["Zn", "9b", 0.1393, 0.6814, 0.4968], ["P", "9b", 0.0124, 0.2103, 0.6667], ["P", "9b", 0.1365, 0.6799, 0.8316], ["O", "9b", 0.006, 0.3197, 0.6659], ["O", "9b", 0.0186, 0.6688, 0.834], ["O", "9b", 0.0716, 0.2035, 0.8069], ["O", "9b", 0.0765, 0.2061, 0.5285], ["O", "9b", 0.1066, 0.214, 0.1644], ["O", "9b", 0.2012, 0.741, 0.6908], ["O", "9b", 0.2043, 0.7445, 0.9692], ["O", "9b", 0.2183, 0.1097, 0.6646]], "relaxed_in": "r²SCAN", "starting_structure": "a measured one from the Crystallography Open Database"}, "values": {"electron_mass_mₑ": 0.54, "electron_masses_by_direction_mₑ": {"in the ab plane": 0.54, "along c": 0.53}, "electron_density_of_states_mass_mₑ": 0.53, "effective_density_of_conduction_states_at_300_K_per_cm3": 9.7e+18, "conduction_bottom_at": "Γ", "distance_to_the_next_conduction_band_eV": 2.1, "hole_mass_mₑ": 12, "hole_masses_by_direction_mₑ": {"in the ab plane": 9.3, "along c": 22}, "hole_density_of_states_mass_mₑ": 8.0, "effective_density_of_valence_states_at_300_K_per_cm3": 5.7e+20, "valence_top_at": "Γ", "distance_to_the_next_valence_band_eV": 0.01}, "ground_state": {"method": "r²SCAN", "program": "dft", "energy_above_hull_meV_per_atom": 0, "magnetic_order": "none"}, "run_times": {"this_property": ["r²SCAN single point with band energies, 5 runs (42 atoms, 3×3×3 k-mesh): from 19 s (bands at 23 k-points) to 2.8 min (bands at 320 k-points) on 16 vCPUs (AMD EPYC), summing to 7.8 min.", "BoltzTraP2, band interpolation and Boltzmann transport (42 atoms, 13 bands, 226 irreducible k-points): 5 s on 4 vCPUs (Intel Xeon).", "Together these used 2.1 vCPU-hours."]}}